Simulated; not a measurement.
{"formula": "Tl3Bi3NpSe8", "space_group": "R-3m", "property": "relaxed structure and formation energy", "method": {"name": "r²SCAN+rVV10", "program": "dft", "known_error": "On compounds of Pa to Cm in our tests, with or without rVV10, it missed over 50 measured formation enthalpies by 0.07 to 0.08 eV per atom and 147 volumes by 2.2% on average."}, "notes": ["A learned potential took the relaxation's first steps, and DFT finished it. No distortion of lower symmetry was looked for, except any that an order of spins or orbitals brings, so the crystal may be unstable against one.", "In our tests the cohesive energies of Th to Cm missed by up to 1 eV per atom.", "Without spin–orbit coupling, which lowers free atoms of Tl, Pb, Bi and Po, the cohesive energy is too high.", "A label such as Se1 counts that element's sites, in the structure's order.", "A partly filled 5f shell has several states in r²SCAN, and a calculation can end in one that is up to 0.1 eV per atom above the lowest, with another gap and another ranking of the magnetic orders.", "The moments on neptunium are the spins alone, without the orbital moment, which opposes the spin and is usually as large or larger. The real moments on neptunium, and their order, may be quite different, or they may vanish.", "Neptunium has no stable isotope, so this crystal is radioactive.", "r²SCAN+rVV10 can choose the wrong magnetic order, or give one to a crystal that really has none."], "structure": {"cell": {"a": 8.408, "c": 22.826}, "sites": [["Tl", "9d", 0.5, 0, 0.5], ["Bi", "9e", 0.5, 0, 0], ["Np", "3a", 0, 0, 0], ["Se", "6c", 0, 0, 0.2604], ["Se", "18h", 0.1613, 0.8387, 0.0705]], "relaxed_in": "r²SCAN+rVV10", "before_relaxation": {"source": "a calculated one from the Alexandria database", "space_group": "R-3m", "cell": {"a": 8.511, "c": 23.223}, "sites": [["Tl", "9d", 0.5, 0, 0.5], ["Bi", "9e", 0.5, 0, 0], ["Np", "3a", 0, 0, 0], ["Se", "6c", 0, 0, 0.2613], ["Se", "18h", 0.1601, 0.8399, 0.0691]]}}, "values": {"formation_energy_eV_per_atom": -0.716, "cohesive_energy_eV_per_atom": 3.46, "band_gap_eV": 0.7, "gap_is_direct": true, "least_direct_gap_eV": 0.7, "density_g_per_cm3": 7.52, "volume_Å3_per_atom": 31.05, "magnetic_order": "antiferromagnetic", "kind_of_order_is_decided_in_this_method": true, "net_moment_μB_per_formula_unit": 0.0, "dimensions_of_bonding": 3, "is_polar": false, "nearest_neighbours_Å": {"Np–Se": 2.85, "Bi–Se": 2.94, "Tl–Se": 3.24}, "neighbours": {"Tl": "6 Se (2 at 3.24 and 4 at 3.25 Å) [TlSe₆ octahedron, angles 78 to 102°]", "Bi": "6 Se at 2.94 Å [BiSe₆ octahedron, angles 85 to 95°]", "Np": "6 Se at 2.85 Å [NpSe₆ octahedron]", "Se1": "3 Bi at 2.94 Å and 3 Tl at 3.24 Å", "Se2": "1 Np at 2.85 Å, 2 Bi at 2.94 Å and 2 Tl at 3.25 Å"}}, "notes_on_the_results": {"notes": ["Through its 6 Se, Tl shares edges with 4 Tl, 4 Bi and 2 Np, and corners with 6 Bi. Through its 6 Se, Bi shares edges with 4 Tl, 4 Bi and 2 Np, and corners with 6 Tl. Through its 6 Se, Np shares edges with 6 Tl and 6 Bi.", "The formation energy is relative to hcp Tl, rhombohedral Bi, α-Np and trigonal Se.", "No energy above the hull was calculated in this method.", "The spins lie 8.4 Å or more apart and hardly couple, so they would be paramagnetic at all but the lowest temperatures.", "Its gap is called direct or indirect in the zone of the magnetic cell, which is twice as large as the crystal's primitive cell and folds its bands. r²SCAN puts the filled 5f levels of neptunium too high and the empty ones too low, so the real gap may be much wider than r²SCAN's. The calculation leaves out spin–orbit coupling, which may narrow or close its gap. In our tests on 266 insulators with bismuth, it took 0.45 eV off the gap in the median, and up to 1.7.", "The f electrons can settle in several states here, and a plain start needn't reach the lowest. So after a first relaxation and search of the magnetic orders, the DFT code searched for it, on coarse settings and with no symmetry imposed. The r²SCAN+rVV10 structure and order were then found again, starting from that search's orbitals. A lower state may still exist, as in a larger cell. Each search of the orbitals was also tried with a negligible U, of 10⁻⁶ eV, which can change where it ends. The crystal isn't compared with competing phases, since their orbitals weren't searched in that way. The ground state wasn't run with spin–orbit coupling."]}, "run_times": {"relaxation_and_ground_state": ["The learned potential PET-OMat, first guess at the structure, which DFT may not use (15 atoms): 11 s on 4 vCPUs (Intel Xeon).", "r²SCAN+rVV10 single point, 11 runs (spin-polarised): from 70 s (15 atoms, 50 k-points, light settings) to 15 min (30 atoms, 24 k-points, light settings) on 4 vCPUs (Intel Xeon), summing to 72 min.", "r²SCAN+rVV10 single point, 7 runs (spin-polarised): from 24 s (15 atoms, 4×4×4 k-mesh, light settings) to 4.8 min (30 atoms, 24 k-points) on 16 vCPUs (Intel Xeon), summing to 12 min.", "r²SCAN+rVV10 relaxation, 6 runs (spin-polarised): from 3.3 min (15 atoms, 50 k-points, 6 steps) to 40 min (30 atoms, 54 k-points, 2 steps) on 16 vCPUs (Intel Xeon), summing to 69 min.", "r²SCAN+rVV10 relaxation (15 atoms, 48 k-points, spin-polarised, 7 steps): 44 min on 4 vCPUs (Intel Xeon).", "r²SCAN+rVV10 search for the lowest filling of the orbitals, 6 runs (spin-polarised, light settings): from 72 s (15 atoms, 6 k-points) to 6.0 min (30 atoms, 4 k-points) on 4 vCPUs (Intel Xeon), summing to 21 min.", "r²SCAN+rVV10 single point with band energies, 2 runs (30 atoms, 54 k-points, spin-polarised): 7.5 min (bands at 7 k-points) and 12 min (bands at 113 k-points) on 16 vCPUs (Intel Xeon).", "Together these used 36 vCPU-hours."]}}